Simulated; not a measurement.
{"formula": "Ba4B11O20F", "space_group": "Cmc2_1", "property": "an insulator's quasiparticle gap, as photoemission measures it", "method": {"name": "a repeat of G₀W₀, starting from the crystal as relaxed in r²SCAN", "program": "VASP 6.6.1", "settings": {"start": "r²SCAN"}, "as_run": ["VASP couldn't repeat G₀W₀ from r²SCAN. Its runs for the basis gave no result. GW on this cell needed more memory than we give it."], "the_first_calculation_in_general": "One step of many-body perturbation theory corrects a starting functional's band edges for screened exchange and correlation. Excitons, phonons and spin–orbit coupling, which usually lower absorption edges, are left out. Started from r²SCAN it averaged 0.1 eV above 24 simple solids' measured gaps, and started from HSE06 0.3, scattering by 0.2. From r²SCAN, shallow filled d levels left gaps too narrow, by 1.4 eV in CuCl and 0.5 in ZnO, probably partly because our basis is incomplete. Our DFT code calculates the quasiparticle levels. Our own scripts extrapolate them in plane waves and k-points, interpolate the corrections onto the crystal's denser bands, and for heavy atoms may estimate spin–orbit coupling from its effect in r²SCAN."}, "structure": {"cell": {"a": 18.841, "b": 10.727, "c": 8.648}, "sites": [["Ba", "4a", 0, 0.0845, 0], ["Ba", "4a", 0, 0.3283, 0.3689], ["Ba", "8b", 0.1728, 0.2519, 0.7037], ["B", "4a", 0, 0.3279, 0.7795], ["B", "8b", 0.0652, 0.4167, 0.0112], ["B", "8b", 0.148, 0.2536, 0.1033], ["B", "8b", 0.1627, 0.0993, 0.3143], ["B", "8b", 0.1798, 0.032, 0.0493], ["B", "8b", 0.19, 0.4671, 0.0295], ["O", "4a", 0, 0.2421, 0.6663], ["O", "4a", 0, 0.4761, 0.0544], ["O", "8b", 0.063, 0.369, 0.8481], ["O", "8b", 0.08, 0.3129, 0.1144], ["O", "8b", 0.1224, 0.4878, 0.5188], ["O", "8b", 0.1425, 0.1435, 0.0029], ["O", "8b", 0.1535, 0.0794, 0.4688], ["O", "8b", 0.1652, 0.0014, 0.214], ["O", "8b", 0.1713, 0.2185, 0.262], ["O", "8b", 0.203, 0.3409, 0.0395], ["O", "8b", 0.2434, 0.4471, 0.5291], ["F", "4a", 0, 0.0888, 0.2957]], "relaxed_in": "r²SCAN", "starting_structure": "a measured one from the Crystallography Open Database"}, "values": {}, "notes_on_the_results": {"notes": ["VASP couldn't repeat G₀W₀ from r²SCAN. Its runs for the basis gave no result. GW on this cell needed more memory than we give it.", "On its main run's k-points VASP gives 7.38 eV and our DFT code 7.40. VASP's figure is set aside, since the two codes' PAW files differ in so small a basis."]}, "run_times": {"this_calculation": ["VASP, G₀W₀@r²SCAN quasiparticle energies with their ground state (72 atoms, 1 k-point, 2,160 bands, 100 eV screening cutoff): 35 min on 60 vCPUs (AMD EPYC).", "VASP, G₀W₀@r²SCAN quasiparticle energies with their ground state, out of memory (72 atoms, 1 k-point, 165 eV screening cutoff): 3.9 min on 60 vCPUs (AMD EPYC).", "Together these used 39 vCPU-hours."]}}